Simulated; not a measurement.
{"formula": "Ni2Rh2Ir5", "space_group": "C2/m", "property": "magnetic ground state among collinear orders", "method": {"name": "r²SCAN", "program": "dft", "known_error": "On metals of V to Ni other than oxides and halides in our tests, it told rightly whether a magnet has a net moment or is an antiferromagnet in 82 of 96, made strong magnets' net moments 14% too large on average, and gave moments to 13 of 22 that have no magnetic order. Its competing phases and elements may have used any of our builds. Put on one zero, their energies agreed within 0.13 meV per atom in nine of ten, but about one magnetic run in fifty ended in another state."}, "notes": ["The moments are spins alone, and a site's is that within a sphere whose radius is about 0.4 of its atom's shortest bond.", "A label such as Ir1 counts that element's sites, in the structure's order.", "The values with spin–orbit coupling rest on a further run, with no atom moved and the spins started along c. All the others leave it out.", "Plain r²SCAN's moments in the antiferromagnetic metals that we tested were about right where the measured ones are large, but 1 to 2 μB too high where those are about 2 μB or less. Plain r²SCAN also gives moments, small or large, to many metals that have no magnetic order."], "caution": "Some of these results are doubtful; see the notes after them.", "values": {"magnetic_order": "antiferromagnetic", "kind_of_order_is_decided_in_this_method": true, "net_moment_μB_per_formula_unit": 0.0, "site_moments_μB": {"Ni": [0.63, -0.63], "Rh": [0.22, -0.22], "Ir1": [0.3, -0.3], "Ir2": [0.06, -0.06], "Ir3": [0.08, -0.08]}, "with_spin_orbit": {"sizes_of_spin_moments_μB": {"Ni": 0.56, "Rh": 0.19, "Ir": {"from": 0.05, "to": 0.25}}}, "without_it_on_the_same_k_points": {"sizes_of_spin_moments_μB": {"Ni": 0.62, "Rh": 0.21, "Ir": {"from": 0.06, "to": 0.3}}}, "list_of_orders": [{"order": "the ground state's order (spins opposed in none of the Ni–Ni pairs at 2.75 Å, none at 3.71 Å and all at 4.60 Å)", "energy_meV_per_magnetic_atom": -4.1}, {"order": "spins opposed in all of the Ni–Ni pairs at 2.75 Å, none at 3.71 Å and none at 4.60 Å", "energy_meV_per_magnetic_atom": -3.6}, {"order": "parallel spins", "energy_meV_per_magnetic_atom": 0}, {"order": "spins opposed in none of the Ni–Ni pairs at 2.75 Å, all at 3.71 Å and half at 4.60 Å (0.4 μB on Ni and no moment on Ir)", "energy_meV_per_magnetic_atom": 9.2}]}, "structure": {"cell": {"a": 11.33, "b": 3.769, "c": 5.986, "beta": 109.02}, "sites": [["Ni", "4i", 0.4436, 0, 0.6721], ["Rh", "4i", 0.1099, 0, 0.6599], ["Ir", "2a", 0, 0, 0], ["Ir", "4i", 0.2238, 0, 0.33], ["Ir", "4i", 0.3362, 0, 0.0048]], "relaxed_in": "r²SCAN", "starting_structure": "a calculated one from the Alexandria database"}, "ground_state": {"method": "r²SCAN", "program": "dft", "energy_above_hull_meV_per_atom": 51}, "notes_on_the_results": {"notes": ["By their coarse meshes of k-points, the list's energies can be several meV off.", "Spins are parallel out to 3.77 Å, and opposed in all of the Ni–Ni pairs at 4.60 Å and in none at 4.67 Å. The spins form alternating (010) layers, 1.9 Å apart.", "This is the lowest state found from 14 collinear starts. The list's distances and energies, per Ni, are from rougher runs with fewer k-points, on the structure relaxed from parallel spins. With the two compared states relaxed and with the full k-points, this state lies 4.1 meV per Ni below parallel spins. The list leaves out further states, from +11.5 up."]}}